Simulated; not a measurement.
{"formula": "Y2MnNi3P4", "space_group": "P-4m2", "property": "magnetocrystalline anisotropy and orbital moments", "method": {"name": "r²SCAN with spin–orbit coupling, in the projected form, by second variation, summed by tetrahedra", "program": "dft", "known_error": "On 20 ferromagnetic metals in our tests, given their measured structures and orders, it had the measured easy direction for 16 and the anisotropy constant within a factor of two for 10, but another order can reverse its sign. r²SCAN has no unique form for spins that can tilt. On 60 random magnets with small cells, in the DFT code but with smearing, older PAW data and coarser k-meshes, the spin–orbit part in its multicollinear form, which we trust less, differed from the projected form's by a median of 21%, and had the other sign for 6. In the projected form, second variation came within 10% of self-consistent runs for 56 of the 58 of those that had both."}, "notes": ["In the calculated order, spins are opposed in all of the Mn–Mn pairs at 3.98 Å and in none at 5.64 Å. The real crystal's pattern can be another.", "The anisotropy is for 0 K, and includes the dipolar energy. We haven't tested the orbital moments against measurements.", "The remaining notes are on the crystal's structure and ground state.", "r²SCAN can give a metal moments that are too large, or that the real one lacks, and can choose the wrong order."], "values": {"anisotropy_constant_MJ_per_m3": -0.18, "anisotropy_energy_meV_per_magnetic_atom": -0.17, "easy_plane_at_right_angles_to": "c", "direction_is_clear_of_the_k_point_error": true, "orbital_moments_μB": {"spins along c": {"Mn": 0.007}, "spins along a": {"Mn": 0.021}}}, "structure": {"cell": {"a": 3.985, "c": 9.243}, "sites": [["Y", "2g", 0, 0.5, 0.2617], ["Mn", "1a", 0, 0, 0], ["Ni", "1b", 0.5, 0.5, 0], ["Ni", "2g", 0, 0.5, 0.6125], ["P", "1c", 0.5, 0.5, 0.5], ["P", "1d", 0, 0, 0.5], ["P", "2g", 0, 0.5, 0.8608]], "relaxed_in": "r²SCAN", "starting_structure": "a calculated one from the Alexandria database"}, "ground_state": {"method": "r²SCAN", "program": "dft", "energy_above_hull_meV_per_atom": 87, "magnetic_order": "antiferromagnetic"}, "notes_on_the_results": {"notes": ["Spin–orbit coupling is added to the collinear state by second variation. In r²SCAN the spin moments within atomic spheres are Mn ±3.20 μB.", "The spins lie in the plane at right angles to c. Along c they cost 0.169 meV per magnetic atom more, so K = −0.185 MJ/m³, to within about 0.015 from the k-points and how they are summed.", "In meV per magnetic atom, the energy along a less that along c is made of −0.179 from spin–orbit coupling in second variation with smearing, −0.006 from removing the smearing and +0.016 from the dipolar fields between the atoms (without a sample's shape). Half the change in each element's spin–orbit energy is Y −0.021, Mn −0.172, Ni +0.005, P +0.007. That splits what two elements cause together equally between them, and would add up to the first part if second order were exact.", "Orbital moments are means over a site's atoms, projected on orthogonalised (Löwdin) atomic orbitals, in second variation, and positive where parallel to the atom's spin.", "The dipolar part is summed over the spin density of the run without spin–orbit coupling. It leaves out each atom's field on itself, taking an atom to be all the points that lie nearest to it. With touching spheres as the atoms, it would be +0.017 meV per magnetic atom, in place of +0.016.", "In its projected form, r²SCAN sees the spin density only along the direction that is being tested, so a tilt of the spins away from that direction has no exchange field.", "The finest k-mesh has 1,176 points. The directions' energies are summed on it by tetrahedra, which have no smearing but converge more slowly with the k-mesh. The density, the spin and orbital moments and the elements' shares have a Gaussian smearing of 0.1 eV. The PAW data and the cutoff, of 528 eV, are the defaults of the DFT code."]}, "run_times": {"this_property": ["r²SCAN single point (20 atoms, 147 k-points, spin-polarised): 45 s on 4 vCPUs (Intel Xeon).", "NumPy and SciPy, dipolar sum over the spin density: 10 s on 4 vCPUs (Intel Xeon).", "r²SCAN single point with force-theorem magnetic anisotropy, continued from the converged state (20 atoms, 147 k-points, 1,176-point k-mesh for the non-self-consistent bands, spin-polarised): 5.4 min on 4 vCPUs (Intel Xeon).", "Together these used 25 vCPU-minutes."]}}